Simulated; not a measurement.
{"formula": "Cu2ZnSiSe2S2", "space_group": "C2", "property": "point defect", "of": {"defect": "Zn vacancy"}, "method": {"name": "DD-RSH-CAM supercell at one k-point, with the atoms held where r²SCAN left them after a search in PBEsol, and corrected for its size", "program": "VASP 6.6.1, with our DFT code for the band gap and the permittivities, and pydefect 0.10.1 for the correction"}, "notes": ["Charges from +2 to −2 were calculated, in a supercell of 48 atoms whose images lie 10.1 Å apart. There, at one mean-value k-point, away from Γ, VASP relaxed 22 defect structures with PBEsol, and then, with r²SCAN, the best at each charge that the defect held. A relaxation stops, often at its first step in the second functional, once it is predicted to gain under 4 meV more in the first or 8 meV in the second, and that gain is counted. One that runs out of steps may have up to 50 meV left. The size correction (after Kumagai and Oba) uses a static permittivity of 9.2 to 10.2 by axis.", "The remaining notes are on the crystal's structure and ground state.", "r²SCAN puts Cu's and Ag's filled d levels too high, so such a compound's gap is typically 0.6 to 1.1 eV too narrow, and can close."], "caution": "Some of these results are doubtful; see the notes after them.", "values": {"stable_charges": null, "transition_levels": null}, "structure": {"cell": {"a": 12.006, "b": 5.363, "c": 5.373, "beta": 116.04}, "sites": [["Cu", "4c", 0.2502, 0, 0.2811], ["Zn", "2a", 0, 0.4911, 0], ["Si", "2b", 0, 0.0148, 0.5], ["Se", "4c", 0.1277, 0.7682, 0.8631], ["S", "4c", 0.1204, 0.2381, 0.3859]], "relaxed_in": "r²SCAN", "starting_structure": "a calculated one from the Open Quantum Materials Database"}, "ground_state": {"method": "r²SCAN", "program": "our DFT code", "energy_above_hull_meV_per_atom": 10, "magnetic_order": "none"}, "notes_on_the_results": {"notes": ["VASP then ran DD-RSH-CAM on three of the defect's structures and on the perfect cell, with the atoms held. Those are the states that were stable in r²SCAN or might become so, and the hybrid hasn't tested any other charge. The valence-band top is the perfect cell's highest level, moved by r²SCAN's step from its k-point to the true top, and the gap of 2.6 eV is DD-RSH-CAM's by our DFT code. DD-RSH-CAM's share of exact exchange falls from 100% at short range to 13% at long range, which is the inverse of the crystal's electronic permittivity, and is half way between at 0.4 Å. In our tests DD-RSH-CAM gives Cu₂O its measured gap, but makes those of CuCl, CuBr and CuI 0.5 to 0.8 eV too wide.", "Its levels in DD-RSH-CAM aren't settled, since at a charge of 0 and −1 a carrier has a wide orbital, which in so small a cell gains up to 0.3 eV too much by exchange with itself.", "Counting from the valence-band top, the study from r²SCAN's energies, in HSE06's gap of 2.1 eV, has (0/−1) not settled; (−1/−2) at 0.38 eV. That puts (−1/−2) 1.67 eV below HSE06's conduction-band bottom.", "These further numbers aren't settled. By DD-RSH-CAM's own states, at 0, −1 and −2, (0/−1) lies 0.32 eV above the valence-band top, and (−1/−2) lies 0.81 eV above the valence-band top. The energy of so spread a hole depends on the cell. At its one k-point, the perfect crystal's highest filled level lies 0.19 eV below the valence-band top, and the hole gains up to 0.25 eV by exchange with itself."], "on_the_method": {"known_error": "This sort of defect wasn't checked systematically, but donors' levels deeper than 0.1 eV were 0.4 eV from measured ones on average, and anion vacancies' 0.2 eV."}}, "run_times": {"this_property": ["Our DFT code, r²SCAN DFPT permittivity and Born charges with their ground state (8 atoms, 128 k-points, further k-points of its own for the field's response): 56 s on 16 vCPUs (AMD EPYC).", "Our DFT code, RPA@r²SCAN dielectric matrix at one q-point with its ground state (8 atoms, 4 k-points, 648 empty bands, 150 eV screening cutoff): 11 s on 16 vCPUs (AMD EPYC).", "Our DFT code, DD-RSH-CAM single point (8 atoms, 5×5×5 k-mesh): 87 s on 16 vCPUs (AMD EPYC).", "Our DFT code, DD-RSH-CAM's screened stand-in single point with band energies (8 atoms, 5×5×5 k-mesh, bands at 2 k-points): 2.6 min on 16 vCPUs (AMD EPYC).", "Our DFT code, r²SCAN single point (8 atoms, 60 k-points): 18 s on 4 vCPUs (AMD EPYC 7R13).", "Our DFT code, HSE06 single point with band energies (8 atoms, 5×5×5 k-mesh, bands at 2 k-points): 68 s on 16 vCPUs (AMD EPYC).", "Our DFT code, r²SCAN single point with band energies (8 atoms, 128 k-points, bands at 4 k-points): 18 s on 4 vCPUs (Intel Xeon 6975P-C).", "Our DFT code, r²SCAN DFPT Γ-point phonons, permittivity and Born charges with their ground state (8 atoms, 128 k-points, further k-points of its own for the field's response): 6 s on one H100 GPU.", "pydefect, finite-size charge corrections, 18 runs: 1 to 2 s each on 4 vCPUs, summing to 34 s.", "Its runs, timed or not, include those on the perfect crystal, and the semilocal search for the defect's structures."]}}